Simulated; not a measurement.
{"formula": "C6H6Au2N4Sn", "space_group": "C2/c", "property": "effective masses", "method": {"name": "r²SCAN+rVV10 without spin–orbit coupling or phonons, as the bare bands' conductivity masses, averaged over each edge's carriers at 300 K", "program": "The DFT code and BoltzTraP2 26.3.1", "known_error": "In our tests against HSE06 with spin–orbit coupling, r²SCAN's mean masses were 8% off for the electrons of 12 semiconductors and 13% off for the holes of nine, which were mostly too light."}, "notes": ["A carrier's mass is the harmonic mean over directions.", "The distance to the next band is the least at one k-point, among the states within 0.1 eV of the edge.", "Spin–orbit coupling on its heavy atoms can change the masses markedly.", "Coordinates of k are in the reciprocal axes of the conventional cell.", "The remaining notes are on the crystal's structure and ground state.", "The gap in r²SCAN+rVV10 is typically 20 to 30% too narrow, by our tests.", "With spin–orbit coupling a gap in r²SCAN+rVV10 is usually too narrow, so it needn't be nearer the real one than the gap without."], "caution": "Some of these results are doubtful; see the notes after them.", "values": {"electron_mass_mₑ": 0.61, "electron_masses_by_direction_mₑ": {"along c": 0.22, "along b": 2.8, "normal to the bc plane": 18}, "electron_density_of_states_mass_mₑ": 2.2, "effective_density_of_conduction_states_at_300_K_per_cm3": 8.1e+19, "conduction_bottom_at": "near k = (0, 0.4, 0)", "distance_to_the_next_conduction_band_eV": 0.44, "hole_mass_mₑ": 0.66, "hole_masses_by_direction_mₑ": {"along c": 0.23, "normal to the bc plane": 13, "along b": 34}, "hole_density_of_states_mass_mₑ": 2.4, "effective_density_of_valence_states_at_300_K_per_cm3": 9.5e+19, "valence_top_at": "Γ", "distance_to_the_next_valence_band_eV": 0.74}, "structure": {"cell": {"a": 18.242, "b": 10.605, "c": 6.318, "beta": 109.47}, "sites": [["Au", "4a", 0, 0, 0], ["Au", "4e", 0, 0.2672, 0.25], ["Sn", "4c", 0.25, 0.25, 0], ["C", "8f", 0.099, 0.2727, 0.5014], ["C", "8f", 0.1055, 0.0674, 0.0537], ["C", "8f", 0.196, 0.3946, 0.1241], ["N", "8f", 0.1573, 0.2749, 0.6496], ["N", "8f", 0.1665, 0.1104, 0.0819], ["H", "8f", 0.1341, 0.3943, 1.0282], ["H", "8f", 0.2053, 0.3746, 0.3], ["H", "8f", 0.222, 0.4847, 0.1074]], "relaxed_in": "r²SCAN+rVV10", "starting_structure": "a measured one from the Crystallography Open Database"}, "ground_state": {"method": "r²SCAN+rVV10", "program": "dft", "energy_above_hull_meV_per_atom": 332, "magnetic_order": "none"}, "notes_on_the_results": {"notes": ["HSE06 puts the conduction bottom at zone-boundary point k = (0.5, 0.5, 0), so the electrons' masses may differ from these.", "The remaining notes are on the crystal's structure and ground state.", "Its volume ends 7% smaller than in the measured structure from which it began."]}, "run_times": {"this_property": ["r²SCAN+rVV10 single point with band energies, 7 runs (38 atoms, 24 k-points): from 10 s (bands at 1 k-point) to 53 s (bands at 263 k-points) on 16 vCPUs (AMD EPYC), summing to 4.0 min.", "BoltzTraP2, band interpolation and Boltzmann transport (38 atoms, 2 bands, 643 irreducible k-points): 12 s on 4 vCPUs (Intel Xeon).", "Together these used 65 vCPU-minutes."]}}